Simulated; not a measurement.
{"formula": "AuGeS", "space_group": "Pmn2_1", "property": "optical response and colour of a metal", "method": {"name": "r²SCAN", "program": "dft", "known_error": "In our tests on 21 metals, its reflectance near 633 nm missed the measured one by 4 percentage points in the median, but by 19 to 28 in copper, TiN and AuAl₂, and in an earlier test by 38 in VN."}, "notes": ["The spectrum is that of independent particles, without local fields or spin–orbit coupling. The free electrons' damping isn't calculated, but taken as 0.1 eV. The transitions between bands are smeared by 0.1 eV, and their lifetimes, which would smooth peaks and dips, are left out.", "A reflectance is a flat surface's at normal incidence, and the colour is that of its mirror reflection in daylight. They and ε are means over polarisations. The film is free-standing and has that mean ε, and the sunlight is AM1.5G. The sphere is far smaller than the wavelength, and a value for a range is a mean over photon energy.", "r²SCAN puts the filled d bands of Au too high, so any transitions from them begin too low, in a true metal by some tenths of an eV.", "The lowest plasmon is taken as the first energy at which ε₁ rises through zero with an ε₂ under 2, or under 5 if that zero is sharp. The strongest peak of energy loss can lie far higher. Over 8 eV ε₁ often grazes zero, so the plasmon can be many eV wide, and another zero could have counted. Its energy hasn't been tested against measurement."], "structure": {"cell": {"a": 3.937, "b": 5.08, "c": 6.068}, "sites": [["Au", "2a", 0, 0.236, 0], ["Ge", "2a", 0, 0.0608, 0.3904], ["S", "2a", 0, 0.4282, 0.6104]], "relaxed_in": "r²SCAN", "starting_structure": "a calculated one from the Alexandria database"}, "values": {"unscreened_plasma_energy_of_free_electrons_eV": 4.02, "least_unscreened_plasma_energy_over_polarisations_eV": 3.44, "polarisation_of_plasmon_and_onset": "along c", "lowest_plasmon_eV": 18.03, "interband_onset_eV": null, "reflectance_percent": {"450 nm": 47, "550 nm": 43, "633 nm": 44, "650 nm": 44}, "permittivity_at_633_nm": {"ε1": 7.1, "ε2": 14}, "interband_ε2": {"0.5 eV": 4.8, "0.75 eV": 14, "1 eV": 19, "1.25 eV": 16, "1.5 eV": 12, "2 eV": 13, "3 eV": 17, "5 eV": 6.8}, "colour_CIELAB": {"L*": 72, "a*": 1, "b*": -4, "C*": 4}, "sunlight_absorbed_by_an_opaque_piece_percent": 53, "daylight_through_a_10_nm_film_percent": 30, "width_of_hyperbolic_range_eV": 0.0, "absorption_of_a_small_sphere_in_water_um2_per_um3": {"400 to 700 nm": 13, "700 to 1350 nm": 7.0}, "mean_interband_ε2_from_800_to_2500_nm": 14}, "ground_state": {"method": "r²SCAN", "program": "dft", "energy_above_hull_meV_per_atom": 69, "magnetic_order": "none"}, "notes_on_the_results": {"notes": ["The free electrons' plasma energy is 4.02 eV (3.9 along a, 3.4 along b and 4.6 along c). The plasmon is given for light polarised along c, where the crystal conducts best. That polarisation's ε₁ first rises through zero at 1.08 eV, but with an ε₂ of 11 that is too damped to count as a plasmon. The lowest zero that is sharp, or has little loss, is the plasmon at 18.03 eV.", "Up to 8 eV, the mean ε₂ of the transitions between bands has local peaks of 19 at 1.0 eV and 17 at 2.9 eV. For light polarised along c, the ε₂ of the transitions between bands is already over 1 at 0.3 eV, the lowest energy that is looked at, so no onset is given. A clear window, in which it stays under 1 just above the plasmon, is looked for only where the plasmon lies under 5 eV.", "At 633 nm, depending on the polarisation, it reflects 46% along a, 42% along b and 42% along c, a contrast of 4 points.", "The absorption of a small sphere of it in water has no strong, clear peak between 0.5 and 5 eV, but rises to 65 μm² per μm³ by 5 eV. The sphere's plasmon needs ε₁ near −3.5 and a small ε₂.", "From 2.84 eV to 5.55 eV, ε₁ is negative for one polarisation and positive for another, and that is the widest of several such stretches. But to count as hyperbolic it has to be larger in size than ε₂ in both, and no such range is 0.05 eV wide. Within that stretch it comes nearest at 3.48 eV, where ε is 0.34 + 8.5i along a, −4.2 + 12i along b and 3.6 + 11i along c."]}, "run_times": {"this_property": ["r²SCAN single point with independent-particle optics (6 atoms, 480 k-points, 36 empty bands): 32 min on 4 vCPUs (AMD EPYC)."]}}